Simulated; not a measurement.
{"formula": "Ba2NdCu2NbO8", "space_group": "P4/mmm", "property": "relaxed structure and formation energy", "method": {"name": "r²SCAN", "program": "our DFT code", "known_error": "On compounds of trivalent lanthanides with 4f in the core in our tests, it missed measured volumes by 1.5% and five formation enthalpies by 0.1 eV per atom on average. Its competing phases and elements may have used any of our builds. Put on one zero, their energies agreed within 0.13 meV per atom in nine of ten, but about one magnetic run in fifty ended in another state."}, "notes": ["The hull is built from a list of measured and predicted phases of these elements, in the same method. Most of those were relaxed by a learned potential and then loosely by DFT, which in a few left the potential's cell as it was.", "A label such as O1 counts that element's sites, in the structure's order.", "Our list of phases has no other structure of this formula, so none was compared.", "Nd is calculated as trivalent, with its 4f electrons held in the core, so their moment and levels are left out. Its PAW file is pslibrary's, regenerated with an added f projector that was set by agreement with VASP.", "Holding 4f in the core leaves false steps in formation energy from one lanthanide to the next. In our tests against measurement, and relative to La₂O₃, the sesquioxides in plain r²SCAN are bound too weakly by 0.4 eV for each Pr, 0.25 for Nd and 0.1 for Sm, and too strongly by up to 0.1 for Tb to Er and 0.2 for Tm. Gd's and Lu's, with 4f in the valence, are 0.15 and 0.2 too weak on that scale. The steps are smaller in alloys. The energy above the hull mostly cancels these steps. r²SCAN binds monovalent Cu in oxides too weakly against divalent Cu and the metal, by about 0.1 eV for each Cu atom in our test against measurement. So it makes Cu₂O unstable against CuO and Cu, though the real one is stable. A frozen 4f shell overstates the lanthanides' contraction. In our r²SCAN tests against measured cells, insulators' volumes were typically 2% too large with Pr or Nd and 1 to 2% too small with Dy to Tm, against 0.5% too large with Y, La or Lu.", "Its gap is called direct or indirect in the zone of the magnetic cell, which is twice as large as the crystal's primitive cell and folds its bands.", "r²SCAN can choose the wrong magnetic order, or give one to a crystal that really has none."], "caution": "Some of these results are doubtful; see the notes after them.", "structure": {"cell": {"a": 3.962, "c": 11.982}, "sites": [["Ba", "2g", 0, 0, 0.3049], ["Nd", "1a", 0, 0, 0], ["Cu", "2h", 0.5, 0.5, 0.1406], ["Nb", "1d", 0.5, 0.5, 0.5], ["O", "2e", 0, 0.5, 0.5], ["O", "2h", 0.5, 0.5, 0.3363], ["O", "4i", 0, 0.5, 0.1268]], "relaxed_in": "r²SCAN", "before_relaxation": {"source": "a calculated one from the Materials Project", "space_group": "P4/mmm", "cell": {"a": 4.002, "c": 12.193}, "sites": [["Ba", "2g", 0, 0, 0.3041], ["Nd", "1a", 0, 0, 0], ["Cu", "2h", 0.5, 0.5, 0.1391], ["Nb", "1d", 0.5, 0.5, 0.5], ["O", "2e", 0, 0.5, 0.5], ["O", "2h", 0.5, 0.5, 0.3361], ["O", "4i", 0, 0.5, 0.1246]]}}, "values": {"formation_energy_eV_per_atom": -2.588, "energy_above_hull_meV_per_atom": 0, "band_gap_eV": 0.5, "gap_is_direct": false, "least_direct_gap_eV": 1.02, "density_g_per_cm3": 6.77, "volume_Å3_per_atom": 13.43, "magnetic_order_without_4f_moments": "antiferromagnetic", "kind_of_order_is_decided_in_this_method": true, "net_moment_without_4f_moments_μB_per_formula_unit": 0.0, "dimensions_of_bonding": 3, "is_polar": false, "nearest_neighbours_Å": {"Nb–O": 1.96, "Cu–O": 1.99, "Nd–O": 2.5, "Ba–O": 2.83}, "neighbours": {"Ba": "12 O (4 at 2.83, 4 at 2.91 and 4 at 3.06 Å) [BaO₁₂ cuboctahedron]", "Nd": "8 O at 2.50 Å [NdO₈ cube]", "Cu": "5 O (4 at 1.99 and 1 at 2.34 Å) [CuO₅ square pyramid]", "Nb": "6 O (2 at 1.96 and 4 at 1.98 Å) [NbO₆ octahedron]", "O1": "2 Nb at 1.98 Å (180° apart) and 4 Ba at 3.06 Å", "O2": "1 Nb at 1.96 Å, 1 Cu at 2.34 Å (Nb–O–Cu 180°) and 4 Ba at 2.83 Å", "O3": "2 Cu at 1.99 Å (170° apart), 2 Nd at 2.50 Å and 2 Ba at 2.91 Å"}, "shortest_distances_of_other_pairs_Å": {"Nd–Cu": 3.27, "Cu–Cu": 3.37, "Ba–Cu": 3.42, "Ba–Nb": 3.65, "Ba–Nd": 3.65, "Ba–Ba": 3.96, "Nd–Nd": 3.96, "Nb–Nb": 3.96}, "lowest_mixture_of_other_formulas": [{"formula": "Ba3CuNb2O9", "space_group": "C2/m", "share_of_atoms": 0.536, "formation_energy_eV_per_atom": -2.877, "structure_is_from": "our own calculations"}, {"formula": "Nd2CuO4", "space_group": "I4/mmm", "share_of_atoms": 0.188, "formation_energy_eV_per_atom": -2.826, "structure_is_from": "the Materials Project"}, {"formula": "Ba2NdCu4O8", "space_group": "Cmmm", "share_of_atoms": 0.134, "formation_energy_eV_per_atom": -1.867, "structure_is_by_analogy": true}, {"formula": "Ba2NdCu3O6", "space_group": "P4/mmm", "share_of_atoms": 0.107, "formation_energy_eV_per_atom": -2.092, "structure_is_from": "the Materials Project"}, {"formula": "CuO", "space_group": "C2/c", "share_of_atoms": 0.036, "formation_energy_eV_per_atom": -0.771, "structure_is_from": "the Materials Project"}], "energy_above_that_mixture_meV_per_atom": -15}, "notes_on_the_results": {"notes": ["A learned potential took the relaxation's first steps, and DFT finished it. Its relaxation looked for no distortion of lower symmetry, except any that an order of spins or orbitals brings. A separate calculation of its harmonic phonons, in the same method, gave an imaginary mode. That may mean that the crystal would distort at 0 K, but in a metal or a magnet it can also be only an error of that calculation. These values are for the structure as given.", "Through its 12 O, Ba shares faces with 5 Ba, 1 Nd, 4 Cu and 4 Nb, and corners with 8 Ba and 4 Nd. Through its 8 O, Nd shares faces with 2 Ba, edges with 4 Nd and 8 Cu, and corners with 8 Ba. Through its 5 O, Cu shares faces with 4 Ba, edges with 4 Nd, and corners with 4 Cu (Cu–O–Cu 170°) and 1 Nb. Through its 6 O, Nb shares faces with 8 Ba, and corners with 2 Cu and 4 Nb (Nb–O–Nb 180°).", "The formation energy is relative to bcc Ba, double hcp Nd, fcc Cu, bcc Nb and O₂ molecules.", "The relaxed crystal is itself among the listed phases, one from the Materials Project, and the Materials Project or the COD lists a sample in its space group.", "Without a U, the gap in r²SCAN of a compound with moments on an open d shell can be several times too narrow."]}, "run_times": {"relaxation_and_ground_state": ["Our DFT code, r²SCAN single point, 6 runs (14 atoms): from 12 s (144 k-points, light settings) to 43 s (144 k-points, spin-polarised, light settings) on 4 vCPUs (AMD EPYC), summing to 2.5 min.", "Our DFT code, r²SCAN single point, 10 runs (spin-polarised): from 12 s to 29 s (both of those: 28 atoms, 72 k-points, light settings) on 16 vCPUs (AMD EPYC), summing to 2.9 min.", "Our DFT code, r²SCAN relaxation, 2 runs (spin-polarised): 21 s (14 atoms, 196 k-points, 7 steps) and 31 s (28 atoms, 100 k-points, 6 steps) on 16 vCPUs (AMD EPYC).", "Our DFT code, r²SCAN single point (14 atoms, 50 k-points, spin-polarised): 12 s on 4 vCPUs (AMD EPYC).", "Our DFT code, r²SCAN relaxation (14 atoms, 196 k-points, spin-polarised, 8 steps): 12 s on 16 vCPUs (AMD EPYC).", "Our DFT code, r²SCAN single point with band energies, 6 runs (28 atoms, 100 k-points, spin-polarised): from 25 s (bands at 25 k-points) to 38 s (bands at 60 k-points) on 16 vCPUs, summing to 3.0 min.", "Together these used 2.0 vCPU-hours."]}}